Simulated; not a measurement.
{"formula": "Cu2CdSiTe2Se2", "space_group": "Fmm2", "property": "point defect", "of": {"defect": "Se on Te's site"}, "method": {"name": "r²SCAN+rVV10 supercell at one k-point, searched from several starting structures in PBEsol, corrected for its size, and set against HSE06's band edges", "program": "VASP 6.6.1, with our DFT code for the band edges and the permittivity, and pydefect 0.10.1 for the correction"}, "notes": ["Charges from +2 to −2 were calculated, in a supercell of 48 atoms whose images lie 11.0 Å apart. There, at one mean-value k-point, away from Γ, VASP relaxed 13 defect structures with PBEsol, and then, with r²SCAN+rVV10, the best at each charge that the defect held. A relaxation stops, often at its first step in the second functional, once it is predicted to gain under 4 meV more in the first or 8 meV in the second, and that gain is counted. One that runs out of steps may have up to 50 meV left. The size correction (after Kumagai and Oba) uses a static permittivity of 11.5 to 12.5 by axis.", "An electron that might trap itself beside it wasn't sought. Only the nearest neighbours are listed, so longer bonds may be left out.", "The remaining notes are on the crystal's structure and ground state.", "r²SCAN+rVV10 puts Cu's and Ag's filled d levels too high, so such a compound's gap is typically 0.6 to 1.1 eV too narrow, and can close."], "caution": "Some of these results are doubtful; see the notes after them.", "values": {"host_band_gap_eV": 1.18, "stable_charges": [0], "transition_levels": [], "formation_energy_with_fermi_level_at_valence_band_top_eV": {"0": -0.05}, "formation_energy_with_fermi_level_in_mid_gap_eV": -0.05, "growth_for_these_energies": {"favours_the_defect": "most", "chemical_potentials_from_elements_at_0_K_eV": {"Se": -0.6, "Te": -0.14}, "in_equilibrium_with": ["the phases into which the crystal would decompose, in its place", "solid CdTe from the Materials Project", "solid SiSe₂ (structure by analogy)", "solid Cd₄SiSe₆ from the Materials Project"]}}, "structure": {"cell": {"a": 8.347, "b": 8.419, "c": 11.27}, "sites": [["Cu", "8b", 0.25, 0.25, 0], ["Cd", "4a", 0, 0, 0.2271], ["Si", "4a", 0, 0, 0.7296], ["Te", "8c", 0, 0.2308, 0.8715], ["Se", "8d", 0.2215, 0, 0.6047]], "relaxed_in": "r²SCAN+rVV10", "starting_structure": "a calculated one from the Open Quantum Materials Database"}, "ground_state": {"method": "r²SCAN+rVV10", "program": "our DFT code", "energy_above_hull_meV_per_atom": 32, "magnetic_order": "none"}, "notes_on_the_results": {"notes": ["Aligned by the mean electrostatic potential, HSE06's valence-band top lies 0.47 eV below r²SCAN+rVV10's, and its conduction-band bottom 0.14 eV above r²SCAN+rVV10's, whose gap is 0.57 eV with the supercell's settings. These values leave out spin–orbit coupling, which narrows the ground state's gap by 0.09 eV. Unless it is said below, a deep level stays put while those edges move, so its depth changes by that edge's shift.", "The defect is neutral at every Fermi level, with no level in the gap.", "At a charge of 0, it has 1 Si at 2.33 Å, 2 Cu at 2.42 Å and 1 Cd at 2.67 Å, where Te had 1 Si at 2.52 Å, 2 Cu at 2.55 Å and 1 Cd at 2.79 Å.", "These energies put the crystal 32 meV per atom above its competing phases of other formulas, so it is taken as level with them, which narrows the chemical potentials' range or fixes them.", "When neutral it costs about nothing, so it mixes freely with the host."], "on_the_method": {"known_error": "This sort of defect wasn't checked systematically, but donors' levels deeper than 0.1 eV were 0.4 eV from measured ones on average, and anion vacancies' 0.6 eV; formation energies were 0.5 eV off for Schottky and Frenkel pairs, nearly all in halides, and a like calculation of neutral oxygen vacancies was 0.8 eV off."}}, "run_times": {"this_property": ["Our DFT code, r²SCAN single point, 2 runs (8 atoms): 12 s (4×4×4 k-mesh) and 23 s (200 k-points) on 4 vCPUs (AMD EPYC).", "Our DFT code, r²SCAN single point with band energies, 4 runs (8 atoms): from 16 s (5×5×5 k-mesh, bands at 4 k-points) to 46 s (128 k-points, bands at 110 k-points) on 4 vCPUs (AMD EPYC), summing to 99 s.", "Our DFT code, HSE06 single point with band energies (8 atoms, 75 k-points, bands at 1 k-point): 63 s on 16 vCPUs (AMD EPYC).", "Our DFT code, r²SCAN DFPT Γ-point phonons, permittivity and Born charges with their ground state (8 atoms, 200 k-points, further k-points of its own for the field's response): 97 s on 16 vCPUs (AMD EPYC).", "pydefect, finite-size charge corrections, 11 runs: 2 s each on 4 vCPUs (AMD EPYC), summing to 22 s.", "Its runs, timed or not, include those on the perfect crystal, and any on an element, but not those behind its hull of competing phases."]}}